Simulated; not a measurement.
{"formula": "Y3Co4Si4", "space_group": "Immm", "property": "plasma frequency and Fermi velocity", "method": {"name": "r²SCAN", "program": "The DFT code and BoltzTraP2 26.3.1", "known_error": "In our tests on 28 metals, its plasma frequencies missed the measured ones by 13% in the median and were mostly too high, most of all in the magnets Fe and FeSn, at 1.7 and 2.6 times the measured."}, "notes": ["BoltzTraP2 interpolated the bands from 507 irreducible k-points. The sums over the Fermi surface are at 300 K, without spin–orbit coupling. The plasma frequency is Drude's, unscreened. All electrons are taken to have one mean free path λ, which isn't calculated. Correlations that make electrons heavier are left out.", "These are the figures of the magnetic order that is given, and can change much with that order.", "The remaining notes are on the crystal's structure and ground state.", "r²SCAN puts the magnetic metals Cr, Fe and Co too low in energy beside many of their compounds, so one that has been made can seem unstable, most of all where that element is among its competing phases.", "r²SCAN can give a metal moments that are too large, or that the real one lacks, and can choose the wrong order."], "structure": {"cell": {"a": 3.869, "b": 3.949, "c": 23.449}, "sites": [["Y", "2a", 0, 0, 0], ["Y", "4j", 0.5, 0, 0.3519], ["Co", "4i", 0, 0, 0.25], ["Co", "4j", 0.5, 0, 0.0999], ["Si", "4i", 0, 0, 0.4491], ["Si", "4j", 0.5, 0, 0.1993]], "relaxed_in": "r²SCAN", "starting_structure": "a calculated one from the Alexandria database"}, "values": {"plasma_frequency_eV": 2.97, "rms_fermi_velocity_1e5_m_per_s": 3.32, "resistivity_times_mean_free_path_1e-16_ohm_m2": 19.6, "lowest_plasma_frequency_eV": 2.08, "highest_plasma_frequency_eV": 3.59, "resistivity_times_mean_free_path_along_best_axis_1e-16_ohm_m2": 13.1, "resistivity_times_mean_free_path_along_worst_axis_1e-16_ohm_m2": 42.2, "spin_polarisation_of_current_percent": 23}, "ground_state": {"method": "r²SCAN", "program": "dft", "energy_above_hull_meV_per_atom": 72, "magnetic_order": "ferromagnetic"}, "notes_on_the_results": {"notes": ["The plasma frequency is 3.59 eV along b, 3.05 along a and 2.08 along c, with a root mean square of 2.97.", "The resistivity times λ is 13.1 × 10⁻¹⁶ Ω m² along b, 18.9 along a and 42.2 along c, with a harmonic mean of 19.6.", "The mean plasma frequency is 2.33 eV for the majority spin and 1.85 eV for the minority spin, which add in squares. In these sums the two spins have 0.25 and 0.25 states per eV and atom, with root-mean-square velocities of 3.69 and 2.91 × 10⁵ m/s. With one relaxation time, the current's spin polarisation is 23%, in favour of the majority spin."]}, "run_times": {"this_property": ["r²SCAN single point with band energies, 5 runs (11 atoms, 640 k-points, spin-polarised): from 31 s (bands at 86 k-points) to 55 s (bands at 507 k-points) on 16 vCPUs (AMD EPYC), summing to 3.6 min.", "BoltzTraP2, band interpolation and Boltzmann transport, 3 runs (11 atoms, 19 bands): from 5 s (86 irreducible k-points) to 6 s (507 irreducible k-points) on 4 vCPUs (Intel Xeon), summing to 16 s.", "Together these used 58 vCPU-minutes."]}}